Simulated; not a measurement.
{"formula": "Sr2Pt3In5", "space_group": "Cmc2_1", "property": "electric field gradients and quadrupole couplings", "method": {"name": "r²SCAN", "program": "dft", "known_error": "These runs use's own PAW data, which differ from the ground state's."}, "notes": ["The gradients are for atoms at rest. Vzz is the tensor's principal value of largest size. A coupling is the size of eQVzz/h, for the isotope's tabulated quadrupole moment Q (Stone, IAEA, INDC(NDS)-0833, 2021). A site's number counts its element's sites in the structure's order.", "Spin–orbit coupling is left out, which can move the gradients at and beside Pt and In. In our tests it moved some heavy elements' by next to nothing, and Bi's in Bi₂Se₃ by over half."], "caution": "Some of these results are doubtful; see the notes after them.", "values": {"sites": {"Sr1": {"Vzz_1e21_V_per_m2": 2.83, "asymmetry": 0.3, "isotope": "87Sr", "quadrupole_coupling_size_MHz": 20.9, "highest_NQR_line_MHz": 3.46}, "Sr2": {"Vzz_1e21_V_per_m2": 5.74, "asymmetry": 0.49, "isotope": "87Sr", "quadrupole_coupling_size_MHz": 42.3, "highest_NQR_line_MHz": 6.91}, "Pt1": {"Vzz_1e21_V_per_m2": 21.8, "asymmetry": 0.22, "Vzz_axis": "at 73° to its shortest bond (to In)"}, "Pt2": {"Vzz_1e21_V_per_m2": -8.11, "asymmetry": 0.32, "Vzz_axis": "along a"}, "Pt3": {"Vzz_1e21_V_per_m2": -10.0, "asymmetry": 0.87, "Vzz_axis": "along b"}, "In1": {"Vzz_1e21_V_per_m2": 11.0, "asymmetry": 0.61, "isotope": "115In", "quadrupole_coupling_size_MHz": 204, "highest_NQR_line_MHz": 33.0}, "In2": {"Vzz_1e21_V_per_m2": -5.76, "asymmetry": 0.58, "isotope": "115In", "quadrupole_coupling_size_MHz": 108, "highest_NQR_line_MHz": 17.4}, "In3": {"Vzz_1e21_V_per_m2": 7.97, "asymmetry": 0.36, "isotope": "115In", "quadrupole_coupling_size_MHz": 149, "highest_NQR_line_MHz": 24.5}, "In4": {"Vzz_1e21_V_per_m2": -11.4, "asymmetry": 0.53, "isotope": "115In", "quadrupole_coupling_size_MHz": 214, "highest_NQR_line_MHz": 34.8}, "In5": {"Vzz_1e21_V_per_m2": 6.13, "asymmetry": 0.42, "isotope": "115In", "quadrupole_coupling_size_MHz": 114, "highest_NQR_line_MHz": 18.8}}}, "structure": {"cell": {"a": 4.615, "b": 26.828, "c": 7.455}, "sites": [["Sr", "4a", 0, 0.0229, 0], ["Sr", "4a", 0, 0.3247, 0.067], ["Pt", "4a", 0, 0.1093, 0.7513], ["Pt", "4a", 0, 0.2719, 0.5783], ["Pt", "4a", 0, 0.4505, 0.7899], ["In", "4a", 0, 0.0996, 0.3721], ["In", "4a", 0, 0.2065, 0.8747], ["In", "4a", 0, 0.21, 0.2752], ["In", "4a", 0, 0.3743, 0.5211], ["In", "4a", 0, 0.4478, 0.1716]], "relaxed_in": "r²SCAN", "starting_structure": "a calculated one from the Alexandria database"}, "ground_state": {"method": "r²SCAN", "program": "dft", "energy_above_hull_meV_per_atom": 35, "magnetic_order": "none"}, "notes_on_the_results": {"notes": ["By Löwdin's projections in the DFT code, Pt1's d orbitals hold 9.13 electrons, and dxy + dx²−y² − (dxz + dyz)/2 − dz² is −0.06, with z along the axis of Vzz; Pt2's d orbitals hold 9.09 electrons, and dxy + dx²−y² − (dxz + dyz)/2 − dz² is +0.03, with z along the axis of Vzz; Pt3's d orbitals hold 9.13 electrons, and dxy + dx²−y² − (dxz + dyz)/2 − dz² is −0.01, with z along the axis of Vzz. These counts move charge from anions to cations, so they compare only between sites with like neighbours, and to about 0.03 electron. A positive imbalance makes Vzz more positive, but uneven p orbitals, which aren't counted, often outweigh it.", "The gradient at Pt1, Pt2 and Pt3 is what is left of large parts that cancel.", "At Sr1, Sr2, In1, In2, In3, In4 and In5, a coarser mesh of k-points may change the gradient by up to a quarter, or by 0.04 × 10²¹ V/m² where it is small.", "We haven't compared a gradient at Pt1, Pt2 and Pt3 with measurement, so the known error doesn't cover it.", "Where the asymmetry is near 1, Vzz's sign and axis say little."]}, "run_times": {"this_property": ["r²SCAN single point with electric field gradients (20 atoms, 450 k-points): 2.6 min on 4 vCPUs (Intel Xeon).", "r²SCAN single point with electric field gradients on a coarser k-mesh as a check (20 atoms, 288 k-points): 4.2 min on 4 vCPUs (Intel Xeon).", "r²SCAN single point (20 atoms, 288 k-points): 2.0 min on 16 vCPUs (Intel Xeon).", "Together these used 60 vCPU-minutes."]}}